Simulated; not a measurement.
{"formula": "CaAgZn2F8", "space_group": "I-4m2", "property": "orbital make-up of the electronic states", "method": {"name": "r²SCAN, with Löwdin's projections of the states", "program": "our DFT code", "known_error": "In our tests on 61 crystals, our DFT code and VASP agreed within 0.05 eV on a centre and 1 point on a share nine times in ten, but another choice of orbitals often changes a share by 10 to 60% of itself, and typically moves a centre by 0.1 eV, or by 0.3 for an early metal's d and 0.7 for a metal's p."}, "notes": ["Our DFT code projects the states on free atoms' orbitals, made orthogonal by Löwdin's method, and our own script averages over energy, so counts and shares are approximate.", "A shell's centre is the mean energy of the middle 80% of its filled states, over all its element's atoms, and its marks are the means around their 10% and 90% points. Its count includes its share of the bonds, so a formally empty shell has one too.", "What a shell has below the lowest energy that is counted, as in the 2s bands of N, O and F, is left out, so its count can be short.", "In our tests against measurement (in arXiv:1505.05245 and arXiv:2007.11150), r²SCAN put the d states of Zn and Cd 1.6 to 3.2 eV too high.", "Energies are from the valence-band top, and states are counted down to −12 eV, or −17 for Zn 3d. A shell may have gaps between its marks, so its centre is a mean and needn't be a level. Weight in a distant band can pull a mark far out, and the centre too.", "The shares of the highest filled and the lowest empty state are means over any states that are degenerate with them. Those within 0.3 eV can differ, since a flatter band nearby can outweigh that state.", "The rest of the states lies in shells that aren't named, such as most elements' outer s, or in no orbital, as between the atoms. Most metals' empty p shells aren't projected on, so their neighbours' counts and shares take in part of that weight.", "The empty d shell of Ca is projected on for the shares, and not for the counts.", "The d shell of Ca is wide enough to take in part of the neighbours' states, so its weight in the filled states can be too high.", "The remaining notes are on the crystal's structure and ground state.", "r²SCAN can choose the wrong magnetic order, or give one to a crystal that really has none."], "caution": "The crystal's structure or ground state is in some doubt; see the notes after the results.", "structure": {"cell": {"a": 7.02, "c": 6.968}, "sites": [["Ag", "2a", 0, 0, 0], ["Ca", "2c", 0, 0.5, 0.25], ["Zn", "2b", 0, 0, 0.5], ["Zn", "2d", 0, 0.5, 0.75], ["F", "8i", 0.1926, 0, 0.687], ["F", "8i", 0.3085, 0, 0.0552]], "relaxed_in": "r²SCAN", "starting_structure": "a calculated one from the Alexandria database"}, "values": {"filled_shells": {"Ag 4d": {"electrons_per_atom": 9.3, "centre_eV": -1.82, "lower_mark_eV": -4.0, "upper_mark_eV": -0.4}, "Zn 3d": {"electrons_per_atom": 9.9, "centre_eV": -3.41, "lower_mark_eV": -5.0, "upper_mark_eV": -1.0}, "F 2p": {"electrons_per_atom": 5.8, "centre_eV": -2.49, "lower_mark_eV": -4.6, "upper_mark_eV": -0.8}}, "shares_within_0.3_eV_of_the_valence_band_top_percent": {"Ag 4d": 50, "F 2p": 42, "Zn 3d": 6, "the rest": 2}, "shares_within_0.3_eV_of_the_conduction_band_bottom_percent": {"Ag 4d": 62, "F 2p": 32, "Zn 3d": 2, "the rest": 3}, "shares_of_the_highest_filled_state_percent": {"Ag 4d": 47, "F 2p": 45, "Zn 3d": 6, "the rest": 1}, "shares_of_the_lowest_empty_state_percent": {"Ag 4d": 63, "F 2p": 30, "Zn 3d": 2, "Ca 3d": 1, "the rest": 5}}, "ground_state": {"method": "r²SCAN", "program": "our DFT code", "energy_above_hull_meV_per_atom": 127, "magnetic_order": "antiferromagnetic"}, "notes_on_the_results": {"notes": ["The remaining notes are on the crystal's structure and ground state.", "Without a U, the gap in r²SCAN of a compound with moments on an open d shell can be several times too narrow."]}, "run_times": {"this_property": ["Our DFT code, r²SCAN single point with density of states, 2 runs (24 atoms, 75 k-points, 600-point k-mesh for the density of states, spin-polarised): 2.4 to 2.5 min each on 16 vCPUs (AMD EPYC).", "Of these, the runs added for the analysis of the shells (methods run: r²SCAN) used 38 vCPU-minutes.", "Of these, the runs added for the analysis of the band edges (methods run: r²SCAN) used 40 vCPU-minutes.", "A calculation may also rest on runs that weren't added for it."]}}